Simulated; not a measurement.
{"formula": "Sr2PdCuAs4", "space_group": "Amm2", "property": "plasma frequency and Fermi velocity", "method": {"name": "r²SCAN", "program": "The DFT code and BoltzTraP2 26.3.1", "known_error": "In our tests on 28 metals, its plasma frequencies missed the measured ones by 13% in the median and were mostly too high, most of all in the magnets Fe and FeSn, at 1.7 and 2.6 times the measured."}, "notes": ["BoltzTraP2 interpolated the bands from 528 irreducible k-points. The sums over the Fermi surface are at 300 K, without spin–orbit coupling. The plasma frequency is Drude's, unscreened. All electrons are taken to have one mean free path λ, which isn't calculated. Correlations that make electrons heavier are left out."], "values": {"plasma_frequency_eV": 4.76, "rms_fermi_velocity_1e5_m_per_s": 6.69, "resistivity_times_mean_free_path_1e-16_ohm_m2": 15.7, "lowest_plasma_frequency_eV": 2.15, "highest_plasma_frequency_eV": 6.49, "resistivity_times_mean_free_path_along_best_axis_1e-16_ohm_m2": 9.45, "resistivity_times_mean_free_path_along_worst_axis_1e-16_ohm_m2": 58.1}, "structure": {"cell": {"a": 4.606, "b": 4.471, "c": 16.806}, "sites": [["Sr", "2a", 0, 0, 0], ["Sr", "2b", 0.5, 0, 0.2117], ["Pd", "2a", 0, 0, 0.7912], ["Cu", "2b", 0.5, 0, 0.4252], ["As", "2a", 0, 0, 0.361], ["As", "2a", 0, 0, 0.6393], ["As", "2b", 0.5, 0, 0.5704], ["As", "2b", 0.5, 0, 0.8572]], "relaxed_in": "r²SCAN", "starting_structure": "a calculated one from the Open Quantum Materials Database"}, "ground_state": {"method": "r²SCAN", "program": "dft", "energy_above_hull_meV_per_atom": 23, "magnetic_order": "none"}, "notes_on_the_results": {"notes": ["The plasma frequency is 6.49 eV along a, 4.61 along b and 2.15 along c, with a root mean square of 4.76. On their own k-mesh, these sums have 0.42 states per eV and atom at the Fermi level.", "The resistivity times λ is 9.45 × 10⁻¹⁶ Ω m² along a, 14.7 along b and 58.1 along c, with a harmonic mean of 15.7."]}, "run_times": {"this_property": ["r²SCAN single point with band energies (8 atoms, 280 k-points, bands at 96 k-points): 29 s on 4 vCPUs (AMD EPYC).", "r²SCAN single point with band energies, 4 runs (8 atoms, 280 k-points): from 15 s (bands at 204 k-points) to 25 s (bands at 320 k-points) on 16 vCPUs (AMD EPYC), summing to 82 s.", "BoltzTraP2, band interpolation and Boltzmann transport, 3 runs (8 atoms, 5 bands): from 6 s (96 irreducible k-points) to 7 s (528 irreducible k-points) on 4 vCPUs (AMD EPYC), summing to 19 s.", "Together these used 25 vCPU-minutes."]}}